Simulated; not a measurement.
{"formula": "Li2NpF8", "space_group": "I4/mmm", "property": "Mössbauer parameters", "of": {"nucleus": "237Np"}, "method": {"name": "r²SCAN", "program": "dft", "known_error": "In our tests its isomer shifts missed 6 measured ones by 6 mm/s on average, of a range of 92."}, "notes": ["The parameters are for atoms at rest. They are calculated with harder PAW data than usual. Velocities are for the γ ray of 59.54 keV. They are calculated without the U, on the structure and in the magnetic order that r²SCAN+U gave. The coupling is eQVzz, for the ground level's tabulated quadrupole moment Q of +3886 mb (Stone, IAEA, INDC(NDS)-0833, 2021).", "The isomer shift is against NpAl₂, from the density at the nucleus by a straight line that is fitted to the measured shifts of 6 sites. So few sites, of which only one is in a metal, make the known error itself unsure. The one of Np(VI) was missed by 16 mm/s when it was left out of the fit. We haven't compared this nucleus's calculated couplings with measured ones.", "Spin–orbit coupling is left out, which can move the gradients at and beside Np. In our tests it moved some heavy elements' by next to nothing, and Bi's in Bi₂Se₃ by over half.", "The gradients are those of the magnetic state, whose order, uneven filling of the orbitals or slight distortion can give a site a gradient or an asymmetry that the structure's symmetry forbids.", "The line was fitted to shifts from −57 to +35 mm/s, so one outside that range may be further off.", "The remaining notes are on the crystal's structure and ground state.", "The ground state's moments on neptunium are the spins alone, without the orbital moments that spin–orbit coupling brings. The real moments on neptunium, and their order, may be quite different, or they may vanish.", "With spin–orbit coupling a gap in r²SCAN+U is usually too narrow, so it needn't be nearer the real one than the gap without.", "r²SCAN+U can choose the wrong magnetic order, or give one to a crystal that really has none."], "caution": "The crystal's structure or ground state is in some doubt; see the notes after the results.", "structure": {"cell": {"a": 5.168, "c": 10.029}, "sites": [["Li", "4d", 0, 0.5, 0.25], ["Np", "2a", 0, 0, 0], ["F", "16m", 0.2338, 0.2338, 0.1233]], "relaxed_in": "r²SCAN+U (U = 1 eV on Np)", "starting_structure": "a guess, made by putting other elements into a structure that a learned potential had relaxed, and scaling its cell"}, "values": {"sites": {"Np": {"isomer_shift_mm_per_s": -59, "quadrupole_coupling_mm_per_s": null}}}, "ground_state": {"method": "r²SCAN+U", "program": "dft", "energy_above_hull_meV_per_atom": 145, "magnetic_order": "ferromagnetic", "kind_of_order_is_decided_in_this_method": false}, "notes_on_the_results": {"notes": ["At Np the calculation gives a quadrupole coupling eQVzz of −17.97 mm/s, from Vzz = −9.18 along c and η = 0, with Vzz in 10²¹ V/m².", "No quadrupole coupling is given as a value, since the f shell may be partly filled, and this calculation can't be relied on for which of its orbitals are filled.", "No hyperfine field is given, since at Np it usually comes mostly from the 5f electrons' orbital moment, which needs spin–orbit coupling.", "The remaining notes are on the crystal's structure and ground state.", "The magnetic order is undecided, since the lowest states are too close to rank with confidence.", "The gap depends on the order: in r²SCAN+U and on the same k-points, another state, with opposed spins and no net moment, has a gap that is 0.10 eV wider.", "The electrons with a U may settle in several states, and this is the lowest that a search found in this cell."]}, "run_times": {"this_property": ["r²SCAN single point, 2 runs (11 atoms, spin-polarised): 20 s (75 k-points) and 44 s (288 k-points) on 4 vCPUs (Intel Xeon).", "r²SCAN single point with electric field gradients (11 atoms, 288 k-points, spin-polarised, 800 eV cutoff): 88 s on 4 vCPUs (Intel Xeon).", "Together these used 10 vCPU-minutes."]}}